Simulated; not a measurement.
{"property": "hyperfine couplings of a paramagnetic defect, as ESR and ENDOR would see them", "host": "monoclinic HfO₂", "formula": "HfO2", "defect": "Lu on a site of Hf next to an interstitial Cu", "symbol": "Lu_Hf–Cu_i", "charge": -1, "spin_S": "1/2", "method": "Every coupling is calculated by DFT, and not measured, in the plane-wave PAW program VASP 6.6.1 (a patched build), with the tensors as in Szász, Hornos, Marsman and Gali (Phys. Rev. B 88, 075202). Each is under its method's name: the screened hybrid HSE06; DD-PBE0, an unscreened hybrid with a share of 1/ε∞ = 0.22 of exact exchange (with ε∞ from r²SCAN in our DFT code); the meta-GGA r²SCAN; or the GGA PBEsol. With less exact exchange a trapped carrier tends to spread further. The cell has 144 sites, on r²SCAN's lattice from our DFT code, with the Γ point alone, a cutoff of 450 eV and the PAW files Cu_pv, Hf_sv, Lu and O. The starting structure and the spin came from an earlier search over sites, shapes and spins, in r²SCAN and HSE06 in our DFT code. HSE06 relaxed it at that spin, aiming at forces under 0.05 eV/Å. Each method was then made self-consistent at that one structure and spin, from HSE06's orbitals. The contact term includes VASP's perturbative term for the core's polarisation at Cu and O, which VASP finds with a GGA's potential in every method. It leaves out the frozen core's polarisation at Hf and Lu. No quadrupole coupling is given for Lu and Hf, as the field gradient there depends too much on the PAW file or on spin–orbit coupling. The calculation is scalar-relativistic, with no spin–orbit coupling, and so has no g shift and no orbital term. It has no vibrations either. Nuclear spins, moments and abundances are from EasySpin's table, after Stone (IAEA INDC(NDS)-0658 and 0650).", "lab_check": "For transition-metal guests' own nuclei, the method missed its check against 28 measured couplings: HSE06's median error in a coupling's size was 39%, with 8 within 30%. DD-PBE0's was 39%, r²SCAN's 51% and PBEsol's 48%. Even the 16 d³ and d⁵ ions of V to Fe, which have little orbital moment, were all too small in size in HSE06, by 30 to 57%. The 5 d⁷ and d⁸ ions of Co, Ni and Cu, whose orbital term is left out, were all too large, by 15 to 216%. For nuclei other than transition-metal guests' own, the method passed its check against 73 measured couplings of 45 centres: HSE06's median error in a coupling's size was 7%, with 65 within 30%. DD-PBE0's was 7%, r²SCAN's 10% and PBEsol's 19%. HSE06's median error in 16 measured quadrupole couplings' sizes was 8%, and 58 of 71 centres had the point group of their source's model. Signs weren't checked, and many of the measured values were read from abstracts or from others' tables. Another 8 measured centres have no finished calculation.", "known_error": "In tests in HSE06 on a few centres, the largest coupling of the atom with the most spin changed by up to 7% in a cell twice as large (5 centres, in SiC, AlN, Si₃N₄ and HfO₂), by up to 3% with a higher cutoff and finer grids (9 centres), and by under 1% when relaxed further (10). In the first two of those tests, weaker couplings changed by up to 11% and 6%. All of those were at the Γ point. For five more centres in smaller cells of InGaZnO₄, In₂O₃ and ZnO, three of them at a mean-value point, the higher cutoff and finer grids changed none by over 4%. In narrower gaps the spin reaches further, and the errors are larger: for Se⁺ in Si, in PBEsol, 512 sites on a mesh changed the nearest Si's coupling by about 20%, and a weaker one by over a factor of two. Each PAW file was tested on a few small radicals or free ions, against all-electron X2C in PySCF in the same functional, with the coupling's operator by our own code. Each isotope below has VASP's error in a for the worst test with s-like spin, and for the worst with pure p or d spin, whose a comes from polarisation alone, where there was such a test. Those errors are percentages of the all-electron HSE06 value, and a positive one lies on the side away from zero. With p or d spin, much of r²SCAN's and PBEsol's difference from HSE06 in a is this error in the core's treatment, so b and the atoms' spins compare the functionals more fairly. The field gradients weren't tested in that way. Quadrupole couplings of B, Zn, Ga, Ge and In may be somewhat off. Searching 61 defects again, with three times the random moves, found a lower state at 7 of their 183 stable charges (4%).", "definitions": "Couplings are for H = S·A·I, with the state's whole spin S, and include the sign of the isotope's magnetic moment. The isotropic part a is the contact term. The axial part b is half of the dipolar principal value of largest size, so an axial tensor has a + 2b along its axis and a − b across it. At g = 2, 28.0 MHz splits a line by 1 mT. Vzz is the electric field gradient's principal value of largest size, and η is |Vxx − Vyy|/|Vzz|. In the methods other than HSE06, b and Vzz are from the principal values whose axes lie nearest to HSE06's. An atom's spin is the net spin, in electrons, of all the space that is nearer to it than to any other atom, so a vacancy's is shared among its neighbours. The parts by angular momentum are those within its PAW sphere, which misses much of a diffuse orbital and can take in some of a neighbour's. Places are in Å from the defect's middle. They and the axes are in the Cartesian frame of the primitive cell below. A small v is a vacancy.", "notes": ["In the search this charge was never the lowest, at any Fermi level in the gap, so it would be seen only out of equilibrium, as after light or irradiation.", "Spin lies in the d shell of Hf. Except in high-spin d⁵ and octahedral d³, the missing orbital term can change its couplings by up to a factor of three, or even their sign."], "structure_in_HSE06": {"in_words": "One Lu lies on a 7-fold site of Hf, with 7 O at 2.20 to 2.31 Å and 1 Cu at 2.64 Å. One Cu lies between the sites, with 4 O at 1.96 to 2.34 Å, 3 Hf at 2.59 to 2.74 Å and 1 Lu at 2.64 Å. Those two atoms are 2.64 Å apart.", "atoms_as_element_x_y_z_spin": ["Lu -1.25 0.04 0.40 0.00", "Cu 1.25 -0.04 -0.40 0.26", "O 0.09 -1.61 -0.37 0.00", "O 0.51 1.32 0.81 0.07", "O -2.78 -1.19 1.40 0.00", "O -1.80 1.55 -1.13 0.00", "O 2.96 -1.11 -1.34 0.07", "O -0.34 -0.67 2.32 0.00", "O -2.29 1.62 1.60 0.00", "O -2.27 -1.08 -1.34 0.00", "O 2.44 -1.14 1.29 0.01", "Hf 2.27 0.45 -2.74 0.17", "Hf 1.84 2.58 -0.16 0.10", "O 1.12 2.06 -2.09 0.05", "Hf 1.83 -2.69 -0.11 0.00", "O 0.53 -0.66 -2.99 0.01", "Hf 4.01 0.02 0.31 0.05", "O 3.53 1.53 -1.14 0.07"]}, "spin_on_all_atoms_by_element": {"HSE06": {"Cu": 0.26, "Hf": 0.38, "Lu": 0.0, "O": 0.36}, "DD-PBE0": {"Cu": 0.26, "Hf": 0.37, "Lu": 0.0, "O": 0.36}, "r²SCAN": {"Cu": 0.27, "Hf": 0.37, "Lu": 0.0, "O": 0.36}, "PBEsol": {"Cu": 0.26, "Hf": 0.36, "Lu": 0.0, "O": 0.38}}, "isotopes": {"⁶³Cu": {"I": "3/2", "γ/2π_MHz/T": 11.3, "Q_barn": -0.22, "natural_abundance_percent": 69.17, "tests_on_radicals": {"with pure d spin": {"all_electron_a_in_HSE06_MHz": -367, "VASP's_error_percent": {"HSE06": -21, "r²SCAN": 2}}, "with s-like spin": {"all_electron_a_in_HSE06_MHz": 5937, "VASP's_error_percent": {"HSE06": 1, "r²SCAN": 1, "PBEsol": 3}}, "VASP's_error_in_b_in_HSE06_percent": 6}}, "¹⁷⁵Lu": {"I": "7/2", "γ/2π_MHz/T": 4.862, "Q_barn": 3.49, "natural_abundance_percent": 97.41, "tests_on_radicals": {"with pure d spin": "none", "with s-like spin": {"all_electron_a_in_HSE06_MHz": 5765, "VASP's_error_percent": {"HSE06": 9, "r²SCAN": 11, "PBEsol": 10}}, "VASP's_error_in_b_in_HSE06_percent": 13}}, "¹⁷O": {"I": "5/2", "γ/2π_MHz/T": -5.774, "Q_barn": -0.0256, "natural_abundance_percent": 0.038, "tests_on_radicals": {"with s-like spin": {"all_electron_a_in_HSE06_MHz": -275, "VASP's_error_percent": {"HSE06": 3, "r²SCAN": 15, "PBEsol": 6}}, "with pure p spin": {"all_electron_a_in_HSE06_MHz": -58.8, "VASP's_error_percent": {"HSE06": 5, "r²SCAN": 69, "PBEsol": 19}}, "VASP's_error_in_b_in_HSE06_percent": 2}}, "¹⁷⁷Hf": {"I": "7/2", "γ/2π_MHz/T": 1.728, "Q_barn": 3.37, "natural_abundance_percent": 18.6, "tests_on_radicals": {"with pure d spin": "none", "with s-like spin": {"all_electron_a_in_HSE06_MHz": 511, "VASP's_error_percent": {"HSE06": 10, "r²SCAN": 10, "PBEsol": 12}}, "VASP's_error_in_b_in_HSE06_percent": -7}}}, "about_the_shells": "No symmetry was imposed on the runs. The approximate point group has those of the crystal's operations that keep the nearby atoms within 0.07 Å (0.2 Å in a flexible network, if its bonds match), and the main spins and their couplings within 15%, in HSE06 or on a mesh if one was run. Spins and tensors are averaged over it, since the supercell and its k-point often have less symmetry than the defect. Where they split like nuclei by more than that, the group found is too low. A shell is the nuclei of one element that lie about as far from the defect's middle and whose principal values match within about 5% of the largest, by symmetry or by chance. Its values are their mean, and its place, neighbours and axis are those of one of them. Only the defect's own atoms, those with the most spin and the most strongly coupled are given, and none that lies nearly as close to the defect's image in the next cell. The values are for one frozen structure, whose spin can be gathered on fewer atoms than ESR finds. A real centre that hops or tunnels between like distortions shows their average, and one on another of the host's sites may differ.", "approximate_point_group": "C1", "shells": [{"nucleus": "⁶³Cu", "count": 1, "role": "the defect's own and the one with the most spin in HSE06", "place_Å": "1.25 -0.04 -0.40", "neighbours": "4 O at 1.96 to 2.34 Å, 3 Hf at 2.59 to 2.74 Å and 1 Lu at 2.64 Å", "spin_on_each_atom": {"HSE06": 0.264, "DD-PBE0": 0.265, "r²SCAN": 0.269, "PBEsol": 0.257}, "spin_in_its_sphere_in_HSE06": {"s": 0.072, "p": 0.033, "d": 0.013}, "isotropic_a_MHz": {"HSE06": 1935, "DD-PBE0": 1936, "r²SCAN": 2029, "PBEsol": 1873}, "core's_part_of_a_in_HSE06_MHz": 6.83, "axial_b_MHz": {"HSE06": 43.5, "DD-PBE0": 43.0, "r²SCAN": 42.8, "PBEsol": 37.4}, "principal_values_in_HSE06_MHz": [2022, 1918, 1866], "axis_of_b_in_HSE06": "0.67 0.43 -0.61", "quadrupole_coupling_eQVzz/h_MHz": {"HSE06": -43.3, "DD-PBE0": -42.3, "r²SCAN": -39.2, "PBEsol": -32.2}, "η_in_HSE06": 0.39}, {"nucleus": "¹⁷⁵Lu", "count": 1, "role": "the defect's own", "place_Å": "-1.25 0.04 0.40", "from_the_nearest_atom_with_the_most_spin_Å": 2.64, "neighbours": "7 O at 2.20 to 2.31 Å and 1 Cu at 2.64 Å", "spin_on_each_atom": {"HSE06": 0.001, "DD-PBE0": 0.001, "r²SCAN": 0.001, "PBEsol": 0.002}, "spin_in_its_sphere_in_HSE06": {"d": 0.001}, "isotropic_a_MHz": {"HSE06": -2.17, "DD-PBE0": -2.09, "r²SCAN": -2.14, "PBEsol": 0.23}, "axial_b_MHz": {"HSE06": -0.29, "DD-PBE0": -0.29, "r²SCAN": -0.37, "PBEsol": -0.3}, "principal_values_in_HSE06_MHz": [-2.76, -2.01, -1.75], "axis_of_b_in_HSE06": "0.64 0.76 -0.06"}, {"nucleus": "¹⁷O", "count": 1, "place_Å": "2.96 -1.11 -1.34", "from_the_nearest_atom_with_the_most_spin_Å": 2.22, "neighbours": "4 Hf at 2.08 to 2.30 Å and 1 Cu at 2.22 Å", "spin_on_each_atom": {"HSE06": 0.073, "DD-PBE0": 0.074, "r²SCAN": 0.074, "PBEsol": 0.076}, "spin_in_its_sphere_in_HSE06": {"s": 0.006, "p": 0.045}, "isotropic_a_MHz": {"HSE06": -50.2, "DD-PBE0": -50.0, "r²SCAN": -56.9, "PBEsol": -46.2}, "core's_part_of_a_in_HSE06_MHz": 7.4, "axial_b_MHz": {"HSE06": -10.0, "DD-PBE0": -10.1, "r²SCAN": -10.2, "PBEsol": -10.2}, "principal_values_in_HSE06_MHz": [-70.2, -40.3, -40.1], "axis_of_b_in_HSE06": "0.81 -0.40 -0.43", "quadrupole_coupling_eQVzz/h_MHz": {"HSE06": 1.21, "DD-PBE0": 1.21, "r²SCAN": 1.22, "PBEsol": 1.25}, "η_in_HSE06": 0.15}, {"nucleus": "¹⁷O", "count": 1, "place_Å": "0.51 1.32 0.81", "from_the_nearest_atom_with_the_most_spin_Å": 1.96, "neighbours": "1 Cu at 1.96 Å, 2 Hf at 2.07 to 2.11 Å and 1 Lu at 2.22 Å", "spin_on_each_atom": {"HSE06": 0.073, "DD-PBE0": 0.074, "r²SCAN": 0.076, "PBEsol": 0.075}, "spin_in_its_sphere_in_HSE06": {"s": 0.003, "p": 0.056}, "isotropic_a_MHz": {"HSE06": -27.3, "DD-PBE0": -27.0, "r²SCAN": -32.7, "PBEsol": -23.5}, "core's_part_of_a_in_HSE06_MHz": 9.86, "axial_b_MHz": {"HSE06": -12.2, "DD-PBE0": -12.3, "r²SCAN": -12.7, "PBEsol": -12.0}, "principal_values_in_HSE06_MHz": [-51.8, -15.3, -15.0], "axis_of_b_in_HSE06": "-0.46 0.60 0.66", "quadrupole_coupling_eQVzz/h_MHz": {"HSE06": -2.33, "DD-PBE0": -2.38, "r²SCAN": -2.55, "PBEsol": -2.7}, "η_in_HSE06": 0.61}, {"nucleus": "¹⁷⁷Hf", "count": 1, "place_Å": "2.27 0.45 -2.74", "from_the_nearest_atom_with_the_most_spin_Å": 2.59, "neighbours": "7 O at 2.08 to 2.30 Å and 1 Cu at 2.59 Å", "spin_on_each_atom": {"HSE06": 0.167, "DD-PBE0": 0.164, "r²SCAN": 0.159, "PBEsol": 0.141}, "spin_in_its_sphere_in_HSE06": {"s": 0.002, "p": 0.005, "d": 0.147}, "isotropic_a_MHz": {"HSE06": 32.2, "DD-PBE0": 32.3, "r²SCAN": 31.9}, "axial_b_MHz": {"HSE06": 8.56, "DD-PBE0": 8.64, "r²SCAN": 7.85, "PBEsol": 7.94}, "principal_values_in_HSE06_MHz": [49.3, 25.6, 21.7], "axis_of_b_in_HSE06": "-0.50 -0.15 0.85"}, {"nucleus": "¹⁷⁷Hf", "count": 1, "place_Å": "4.49 -2.16 -2.30", "from_the_nearest_atom_with_the_most_spin_Å": 4.31, "neighbours": "7 O at 2.03 to 2.28 Å", "spin_on_each_atom": {"HSE06": 0.018, "DD-PBE0": 0.018, "r²SCAN": 0.021, "PBEsol": 0.024}, "spin_in_its_sphere_in_HSE06": {"s": 0.001, "p": 0.001, "d": 0.018}, "isotropic_a_MHz": {"HSE06": 41.2, "DD-PBE0": 42.0, "r²SCAN": 40.6, "PBEsol": 46.9}, "axial_b_MHz": {"HSE06": 1.17, "DD-PBE0": 1.21, "r²SCAN": 1.07, "PBEsol": 1.36}, "principal_values_in_HSE06_MHz": [43.5, 40.4, 39.6], "axis_of_b_in_HSE06": "0.75 -0.58 -0.33"}, {"nucleus": "¹⁷O", "count": 1, "place_Å": "3.53 1.53 -1.14", "from_the_nearest_atom_with_the_most_spin_Å": 2.87, "neighbours": "4 Hf at 2.11 to 2.30 Å", "spin_on_each_atom": {"HSE06": 0.068, "DD-PBE0": 0.068, "r²SCAN": 0.064, "PBEsol": 0.061}, "spin_in_its_sphere_in_HSE06": {"s": 0.002, "p": 0.032}, "isotropic_a_MHz": {"HSE06": -15.9, "DD-PBE0": -15.4, "r²SCAN": -19.4, "PBEsol": -9.74}, "core's_part_of_a_in_HSE06_MHz": 5.71, "axial_b_MHz": {"HSE06": -7.7, "DD-PBE0": -7.67, "r²SCAN": -7.59, "PBEsol": -6.99}, "principal_values_in_HSE06_MHz": [-31.3, -8.26, -8.07], "axis_of_b_in_HSE06": "0.81 0.47 -0.35", "quadrupole_coupling_eQVzz/h_MHz": {"HSE06": -0.49, "DD-PBE0": -0.48, "r²SCAN": -0.49, "PBEsol": -0.42}, "η_in_HSE06": 0.4}, {"nucleus": "¹⁷⁷Hf", "count": 1, "place_Å": "1.84 2.58 -0.16", "from_the_nearest_atom_with_the_most_spin_Å": 2.69, "neighbours": "7 O at 2.07 to 2.28 Å and 1 Cu at 2.69 Å", "spin_on_each_atom": {"HSE06": 0.1, "DD-PBE0": 0.099, "r²SCAN": 0.091, "PBEsol": 0.086}, "spin_in_its_sphere_in_HSE06": {"s": 0.001, "p": 0.002, "d": 0.086}, "isotropic_a_MHz": {"HSE06": -2.89, "DD-PBE0": -2.2, "r²SCAN": -5.66}, "axial_b_MHz": {"HSE06": 3.52, "DD-PBE0": 3.56, "r²SCAN": 3.03, "PBEsol": 3.11}, "principal_values_in_HSE06_MHz": [-7.65, -5.17, 4.14], "axis_of_b_in_HSE06": "0.05 0.99 0.11"}], "agreement_between_methods": {"about": "Each is against HSE06. The overlap is 1 − Σ|s − s′|/Σ(|s| + |s′|) over all atoms, and is 1 where their spins are the same. The counts and the mean are over the shells above that have a principal value of 5 MHz or more in HSE06, and the mean is of the changes' sizes, in the principal value whose axis lies nearest to that of HSE06's largest. DD-PBE0 has nearly HSE06's share of exact exchange in this host, so their agreement is little test.", "DD-PBE0": {"overlap_of_the_atoms'_spins": 1.0, "shells_with_the_same_sign_of_a": "7 of 7", "same_strongest_shell": true, "mean_change_in_the_largest_principal_value_percent": 2}, "r²SCAN": {"overlap_of_the_atoms'_spins": 0.97, "shells_with_the_same_sign_of_a": "7 of 7", "same_strongest_shell": true, "mean_change_in_the_largest_principal_value_percent": 10}, "PBEsol": {"overlap_of_the_atoms'_spins": 0.94, "shells_with_the_same_sign_of_a": "6 of 7", "same_strongest_shell": true, "mean_change_in_the_largest_principal_value_percent": 15}}, "host_crystal": {"space_group": "P2_1/c", "primitive_cell_Å": ["5.1136 0.0000 -0.0068", "0.0000 5.1816 0.0000", "-0.8647 0.0000 5.2237"], "supercell_matrix": [[-1, 2, -1], [1, 2, 1], [2, -1, -1]], "nearest_image_Å": 12.4}, "run_times": ["a rough start in PBEsol or PBEsol+U, an HSE06 relaxation, and the couplings in HSE06 and then in the three other methods, in VASP (145 atoms): 14,266 s on 16 vCPUs (AMD EPYC)."]}